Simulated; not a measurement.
{"formula": "Ca2CrTa2O8", "space_group": "P-1", "property": "Bader charges", "method": {"name": "r²SCAN+U (U = 1 eV on Cr), with Bader's analysis of the density", "program": "our DFT code", "known_error": "In our tests on over 100 crystals, our DFT code's and VASP's mean charges of an element differed by 0.01 e in the median, and by about 0.3 e at most, in perchlorates, where our DFT code's match a calculation with all the electrons."}, "notes": ["Sites are numbered by element in the order of the structure's list, and are given only where an element's atoms differ by 0.05 e or more.", "A Bader charge is not an oxidation state: in a salt it's usually smaller, and in an alloy it also counts how the atoms share the space.", "Our own script averages the atoms' charges, and gives any maximum of the density on a bond between two like atoms of a non-metal or metalloid to those atoms.", "The values leave out spin–orbit coupling.", "The remaining notes are on the crystal's structure and ground state.", "In our tests on oxides, the gap in r²SCAN with a U missed measured ones by 0.5 eV on average, and was about as often too wide as too narrow.", "r²SCAN+U can choose the wrong magnetic order, or give one to a crystal that really has none."], "caution": "The crystal's structure or ground state is in some doubt; see the notes after the results.", "values": {"mean_charges_e": {"Ca": 1.59, "Cr": 1.52, "Ta": 2.96, "O": -1.33}, "charges_of_unlike_sites_e": {"O1": -1.38, "O2": -1.29, "O3": -1.3, "O4": -1.35, "O5": -1.34, "O6": -1.33, "O7": -1.24, "O8": -1.38}, "mean_basin_volumes_Å3": {"Ca": 11.6, "Cr": 12.0, "Ta": 9.5, "O": 13.9}}, "structure": {"cell": {"a": 5.346, "b": 6.576, "c": 9.759, "alpha": 105.17, "beta": 90.88, "gamma": 92.28}, "sites": [["Ca", "2i", 0.2476, 0.3768, 0.4145], ["Ca", "2i", 0.2517, 0.9473, 0.5812], ["Cr", "2i", 0.2404, 0.1519, 0.008], ["Ta", "2i", 0.2482, 0.7821, 0.2293], ["Ta", "2i", 0.2619, 0.4992, 0.7671], ["O", "2i", 0.0196, 0.2339, 0.6302], ["O", "2i", 0.0661, 0.498, 0.1448], ["O", "2i", 0.0905, 0.9305, 0.1109], ["O", "2i", 0.1678, 0.6347, 0.6242], ["O", "2i", 0.339, 0.0393, 0.3694], ["O", "2i", 0.4124, 0.2688, 0.8548], ["O", "2i", 0.4631, 0.7252, 0.8666], ["O", "2i", 0.4773, 0.6435, 0.3696]], "relaxed_in": "r²SCAN+U (U = 1 eV on Cr)", "starting_structure": "a calculated one from the Materials Project"}, "ground_state": {"method": "r²SCAN+U", "program": "our DFT code", "energy_above_hull_meV_per_atom": 135, "magnetic_order": "antiferromagnetic"}, "notes_on_the_results": {"notes": ["The remaining notes are on the crystal's structure and ground state.", "The lowest calculated mixture of competing phases rests on the fitted energy of Cr, with which that metal's compounds are usually off by 0.1 eV for each of its atoms, and seldom by over 0.3. Alloys and other metal-rich compounds of Cr are left out in r²SCAN+U, and one of them might lower the mixture."]}, "run_times": {"this_property": ["Our DFT code, r²SCAN+U single point with Bader charges (26 atoms, 144 k-points, spin-polarised): 2.5 min on 16 vCPUs (AMD EPYC)."]}}